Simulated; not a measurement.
{"formula": "HfIrPt2", "space_group": "P4/mmm", "property": "optical response and colour of a metal", "method": {"name": "r²SCAN", "program": "dft", "known_error": "In our tests on 21 metals, its reflectance near 633 nm missed the measured one by 4 percentage points in the median, but by 19 to 28 in copper, TiN and AuAl₂, and in an earlier test by 38 in VN."}, "notes": ["The spectrum is that of independent particles, without local fields or spin–orbit coupling. The free electrons' damping isn't calculated, but taken as 0.1 eV. The transitions between bands are smeared by 0.1 eV, and their lifetimes, which would smooth peaks and dips, are left out.", "A reflectance is a flat surface's at normal incidence, and the colour is that of its mirror reflection in daylight. They and ε are means over polarisations. The film is free-standing and has that mean ε, and the sunlight is AM1.5G. The sphere is far smaller than the wavelength, and a value for a range is a mean over photon energy. The dip is the lowest clear local minimum from 390 to 750 nm, and its place is only rough.", "The lowest plasmon is taken as the first energy at which ε₁ rises through zero with an ε₂ under 2, or under 5 if that zero is sharp. The strongest peak of energy loss can lie far higher. Over 8 eV ε₁ often grazes zero, so the plasmon can be many eV wide, and another zero could have counted. Its energy hasn't been tested against measurement."], "values": {"unscreened_plasma_energy_of_free_electrons_eV": 4.59, "least_unscreened_plasma_energy_over_polarisations_eV": 4.33, "polarisation_of_plasmon_and_onset": "along c", "lowest_plasmon_eV": 9.99, "interband_onset_eV": null, "reflectance_percent": {"450 nm": 55, "550 nm": 47, "633 nm": 51, "650 nm": 52}, "permittivity_at_633_nm": {"ε1": 10, "ε2": 23}, "dip_in_reflectance": {"wavelength_nm": 550, "reflectance_percent": 47}, "interband_ε2": {"0.5 eV": 14, "0.75 eV": 22, "1 eV": 26, "1.25 eV": 26, "1.5 eV": 22, "2 eV": 22, "3 eV": 33, "5 eV": 13}, "colour_CIELAB": {"L*": 75, "a*": 5, "b*": -6, "C*": 7}, "sunlight_absorbed_by_an_opaque_piece_percent": 46, "daylight_through_a_10_nm_film_percent": 21, "width_of_hyperbolic_range_eV": 0.0, "absorption_of_a_small_sphere_in_water_um2_per_um3": {"400 to 700 nm": 7.4, "700 to 1350 nm": 4.1}, "mean_interband_ε2_from_800_to_2500_nm": 23}, "structure": {"cell": {"a": 3.951, "c": 4.04}, "sites": [["Hf", "1a", 0, 0, 0], ["Ir", "1c", 0.5, 0.5, 0], ["Pt", "2e", 0, 0.5, 0.5]], "relaxed_in": "r²SCAN", "starting_structure": "a calculated one from the Alexandria database"}, "ground_state": {"method": "r²SCAN", "program": "dft", "energy_above_hull_meV_per_atom": 26, "magnetic_order": "none"}, "notes_on_the_results": {"notes": ["The free electrons' plasma energy is 4.59 eV (4.3 across c and 5.1 along c). The plasmon is given for light polarised along c, where the crystal conducts best. That polarisation's ε₁ first rises through zero at 0.73 eV, but with an ε₂ of 29 that is too damped to count as a plasmon. The lowest zero that is sharp, or has little loss, is the plasmon at 9.99 eV.", "Up to 8 eV, the mean ε₂ of the transitions between bands has local peaks of 26 at 1.0 eV and 33 at 3.1 eV. For light polarised along c, the ε₂ of the transitions between bands is already over 1 at 0.3 eV, the lowest energy that is looked at, so no onset is given. A clear window, in which it stays under 1 just above the plasmon, is looked for only where the plasmon lies under 5 eV.", "At 633 nm, depending on the polarisation, it reflects 52% across c and 50% along c, a contrast of 3 points by the unrounded values.", "Between 0.5 and 5 eV, a small sphere of it in water absorbs with its most prominent peak at 2.12 eV, where its cross-section for each volume is 8.0 μm² per μm³ and ε is 8.2 + 16i for the polarisation that absorbs most. By 5 eV that cross-section has risen further, to 40. The sphere's plasmon needs ε₁ near −3.5 and a small ε₂.", "From 3.22 eV to 4.34 eV, ε₁ is negative for one polarisation and positive for another, and that is the widest of several such stretches. But to count as hyperbolic it has to be larger in size than ε₂ in both, and no such range is 0.05 eV wide. Within that stretch it comes nearest at 4.04 eV, where ε is −5.8 + 17i across c and 3.3 + 18i along c."]}, "run_times": {"this_property": ["r²SCAN single point with independent-particle optics (4 atoms, 896 k-points, 448-point k-mesh for the optics, 80 bands, k·p interpolation between the k-points): 57 s on 4 vCPUs (AMD EPYC)."]}}